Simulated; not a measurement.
{"formula": "Sm2Co7B3", "space_group": "P6/mmm", "property": "surface energy and work function", "of": {"face": "(1 0 -1 1)", "terminations": ["Sm, with CoB at 0.46 Å and 3 Co at 0.66 Å beneath it as cut", "CoB, with 3 Co at 0.20 Å beneath it as cut"]}, "method": {"name": "r²SCAN on a slab", "program": "our DFT code", "known_error": "In our r²SCAN tests on four faces of Fe and Ni, work functions were 0.25 to 1.0 eV too low, and Fe's mean surface energy matched measurement; other magnets' are untested."}, "notes": ["The slab was started in the crystal's magnetic order, and no other was tried at the face.", "The surface stress is rough: in our test on one face of a metal, it went from 0.8 to 1.9 N/m with the mesh and the thickness.", "The moments are sizes, for each element's outermost atoms, however deep those lie. Each is within a sphere whose radius is about 0.4 of its atom's shortest bond, so a change in that bond at the face changes the value by that alone.", "The cut breaks 29.5 Sm–Co (2.89 to 3.20 Å), 20.6 Co–Co (2.43 to 2.94 Å), 13.3 Sm–B (2.94 Å), 8.8 Co–B (2.06 to 2.08 Å) and 1.5 Sm–Sm (2.98 Å) bonds per nm², for the two new faces together.", "The slab's two sides differ, so its energy and stress are their means, and any pair of numbers is in the order of the terminations.", "The slab is bare and stoichiometric. A learned potential (PET-OMat) chose its cut and starting positions, from which r²SCAN relaxed it, with its middle held. A reconstruction may have been missed, and no other thickness was tried.", "The remaining notes are on the crystal's structure and ground state.", "Sm is calculated as trivalent, with its 4f electrons held in the core, so their moment and levels are left out. Its PAW file is pslibrary's, regenerated with an added f projector that was set by agreement with VASP.", "r²SCAN puts the magnetic metals Cr, Fe and Co too low in energy beside many of their compounds, so one that has been made can seem unstable, most of all where that element is among its competing phases.", "r²SCAN can give a metal moments that are too large, or that the real one lacks, and can choose the wrong order."], "caution": "Some of these results are doubtful; see the notes after them.", "values": {"mean_surface_energy_J_per_m2": 2.28, "work_function_eV": [3.49, 4.1], "mean_tensile_surface_stress_averaged_over_directions_N_per_m": 1.4, "outer_atoms_move_out_from_slab_middle_A": [{"Sm": 0.0}, {"Co": -0.07, "B": -0.28}], "moment_within_spheres_of_topmost_atoms_μB": [{"Co": 1.02}, {"Co": 1.19}], "their_moment_within_spheres_in_the_crystal_μB": [{"Co": 0.2}, {"Co": 0.2}]}, "structure": {"cell": {"a": 5.085, "c": 12.598}, "sites": [["Sm", "1a", 0, 0, 0], ["Sm", "1b", 0, 0, 0.5], ["Sm", "2e", 0, 0, 0.2637], ["Co", "2c", "1/3", "2/3", 0], ["Co", "6i", 0.5, 0, 0.154], ["Co", "6i", 0.5, 0, 0.3853], ["B", "2d", "1/3", "2/3", 0.5], ["B", "4h", "1/3", "2/3", 0.2709]], "relaxed_in": "r²SCAN", "starting_structure": "a calculated one from the Materials Project", "slab": {"atoms": 72, "thickness_A": 12.5, "surface_cell": {"a": 5.08, "b": 13.59, "gamma": 79.2}}}, "ground_state": {"method": "r²SCAN", "program": "our DFT code", "energy_above_hull_meV_per_atom": 56, "magnetic_order_without_4f_moments": "ferromagnetic"}, "notes_on_the_results": {"notes": ["Those differ slightly, which adds to the error of any difference between the runs, and can by itself fail a check.", "Another cut of this face gives 2.27 J/m², as the mean of its two sides."]}, "run_times": {"this_property": ["The learned potential PET-OMat, first guess at the structure, which DFT may not use (24 atoms): 10 s on 4 vCPUs (AMD EPYC).", "The learned potential PET-OMat, screening and relaxations of candidate slabs, 3 runs (at most 96 atoms): from 62 s (1 face) to 3.0 min (5 faces) on 16 vCPUs (AMD EPYC), summing to 5.3 min.", "Our DFT code, r²SCAN relaxation in a fixed cell, 4 runs (spin-polarised, cell with vacuum): from 55 s (24 atoms, 64 k-points, 5 steps) to 33 min (72 atoms, 24 k-points, 7 steps) on 16 vCPUs (Intel Xeon), summing to 68 min.", "Our DFT code, r²SCAN single point, 6 runs (spin-polarised): from 52 s (24 atoms, 121 k-points, cell with vacuum) to 43 min (72 atoms, 44 k-points, cell with vacuum) on 16 vCPUs, summing to 91 min.", "Our DFT code, r²SCAN single point (24 atoms, 726 k-points, spin-polarised): 3.0 min on 16 vCPUs (Intel Xeon).", "Together these used 45 vCPU-hours.", "These runs were for 4 cuts of its faces together."]}}